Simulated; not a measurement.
{"material": "amorphous Ta₀.₈Ti₀.₂O₂.₀₆N₀.₂₃ on 4H-SiC", "family": "amorphous insulators on GaN and silicon carbide", "design": {"channel": "4H-SiC", "host": "Ta", "guest": "Ti", "share": 0.2, "nitrogen": 0.1}, "what": "one periodic stack of amorphous Ta₀.₈Ti₀.₂O₂.₀₆N₀.₂₃ and 4H-SiC(0001), with two interfaces", "formula": "Ta24Ti6C120H24N8O72Si120", "method": "Quenched from the melt with the learned potential PET-MAD, and partly relaxed in r²SCAN with the channel's inner planes held. The barriers use this stack's line-up, HSE06 edges for the channel, and dielectric-dependent PBE0 edges for the vibrating glass. The channel is two mirrored halves, whose backs are capped with hydrogen and face each other across a gap.", "check_against_measurements": {"summary": "Barriers for holes were compared with 18 photoemission values from three groups, mostly of simple oxides on GaN. A change of insulator within one group's values was 0.63 eV off, against 1.03 eV for predicting no change, but among the metal oxides alone it was hardly better than predicting no change. Barriers for electrons failed the same check (1.6 eV off, no better than no change), and oxynitrides, the interface's own dipole and the other properties are unchecked.", "properties": {"barrier for holes": {"bar": "missed, with an error in a change of 0.63 eV, where 0.5 was allowed and predicting no change gives 1.03", "least_change_taken_as_resolved": "0.65 eV"}}, "failed": {"barrier for electrons": "an error in a change of 1.63 eV, against a bar of 0.50 and 1.60 for predicting no change"}}, "known_limit": "Against 12 measured cases on GaN and SiC, ten of this method's conduction edges were within about 0.8 eV, as often high as low. MgO's was about 3 eV too low, and that of an oxide of Al and Ti 1.5 eV too high. So a change in the barrier for electrons between insulators was no better than predicting none.", "caveats": ["By our own rule, a cell is partly crystallised if its cations' strongest Bragg peak is over half a perfect crystal's. Glassy ones have 0.15 to 0.4 of it, and some lie between.", "The hybrid's gaps of these glasses can miss those of real films by about 2 eV either way. Silica's is 9.9 eV against a measured 8.9 (Afanas'ev and Stesmans, 2000), and MgO's barriers on GaN are 2.3 eV for holes and 0.1 for electrons, against a measured 1.2 and 2.8 (Supardan and colleagues, 2019)."], "quench_ps": 13.8, "partly_crystallised": false, "strongest_bragg_peak_of_the_cations": 0.232, "barriers_ev": {"electrons": 0.018, "holes": 1.592}, "r2scan_gap_at_one_k_point_ev": 1.974, "largest_force_left_ev_angstrom": 0.064, "structure_from_learned_potential": {"lattice_angstrom": [[9.228, 5.328, 0.0], [-9.228, 5.328, 0.0], [0.0, 0.0, 45.522]], "sites_fractional": [["Si", 0.0028, 0.5018, 0.5996], ["Si", 0.1709, 0.8355, 0.6012], ["Si", 0.0015, 0.0023, 0.6018], ["Si", 0.1655, 0.3294, 0.6021], ["Si", 0.3369, 0.6666, 0.6016], ["Si", 0.3344, 0.1656, 0.6045], ["Si", 0.5048, 0.501, 0.602], ["Si", 0.6685, 0.8413, 0.6027], ["Si", 0.5021, 0.0043, 0.6017], ["Si", 0.6712, 0.345, 0.6042], ["Si", 0.839, 0.6716, 0.6013], ["Si", 0.8353, 0.1681, 0.6016], ["C", 0.1711, 0.6686, 0.5875], ["C", 0.336, 0.0019, 0.5884], ["C", 0.1695, 0.1666, 0.5882], ["C", 0.3346, 0.4982, 0.589], ["C", 0.5007, 0.8361, 0.5881], ["C", 0.5009, 0.3329, 0.5889], ["C", 0.6699, 0.6723, 0.5888], ["C", 0.8352, 0.0028, 0.5876], ["C", 0.6699, 0.1735, 0.5896], ["C", 0.8364, 0.5039, 0.5875], ["C", 0.0044, 0.8369, 0.5881], ["C", 0.0011, 0.3335, 0.5879], ["Si", 0.1678, 0.6674, 0.5463], ["Si", 0.3338, 0.0006, 0.5469], ["Si", 0.1676, 0.1667, 0.547], ["Si", 0.3335, 0.4992, 0.547], ["Si", 0.5, 0.8338, 0.5467], ["Si", 0.4999, 0.3327, 0.5474], ["Si", 0.6672, 0.6679, 0.5471], ["Si", 0.8335, 0.0003, 0.5466], ["Si", 0.6672, 0.1685, 0.5473], ["Si", 0.8331, 0.5003, 0.5465], ["Si", 0.0007, 0.8341, 0.5467], ["Si", 0.9999, 0.3327, 0.5465], ["C", 0.1667, 0.5, 0.533], ["C", 0.3333, 0.8333, 0.533], ["C", 0.1667, 1.0, 0.533], ["C", 0.3333, 0.3333, 0.533], ["C", 0.5, 0.6667, 0.533], ["C", 0.5, 0.1667, 0.533], ["C", 0.6667, 0.5, 0.533], ["C", 0.8333, 0.8333, 0.533], ["C", 0.6667, 1.0, 0.533], ["C", 0.8333, 0.3333, 0.533], ["C", 0.0, 0.6667, 0.533], ["C", 0.0, 0.1667, 0.533], ["Si", 0.1667, 0.5, 0.4914], ["Si", 0.3333, 0.8333, 0.4914], ["Si", 0.1667, 1.0, 0.4914], ["Si", 0.3333, 0.3333, 0.4914], ["Si", 0.5, 0.6667, 0.4914], ["Si", 0.5, 0.1667, 0.4914], ["Si", 0.6667, 0.5, 0.4914], ["Si", 0.8333, 0.8333, 0.4914], ["Si", 0.6667, 1.0, 0.4914], ["Si", 0.8333, 0.3333, 0.4914], ["Si", 0.0, 0.6667, 0.4914], ["Si", 0.0, 0.1667, 0.4914], ["C", 0.1667, 0.6667, 0.4775], ["C", 0.3333, 0.0, 0.4775], ["C", 0.1667, 0.1667, 0.4775], ["C", 0.3333, 0.5, 0.4775], ["C", 0.5, 0.8333, 0.4775], ["C", 0.5, 0.3333, 0.4775], ["C", 0.6667, 0.6667, 0.4775], ["C", 0.8333, 0.0, 0.4775], ["C", 0.6667, 0.1667, 0.4775], ["C", 0.8333, 0.5, 0.4775], ["C", 0.0, 0.8333, 0.4775], ["C", 0.0, 0.3333, 0.4775], ["Si", 0.1667, 0.6667, 0.4361], ["Si", 0.3333, 0.0, 0.4361], ["Si", 0.1667, 0.1667, 0.4361], ["Si", 0.3333, 0.5, 0.4361], ["Si", 0.5, 0.8333, 0.4361], ["Si", 0.5, 0.3333, 0.4361], ["Si", 0.6667, 0.6667, 0.4361], ["Si", 0.8333, 0.0, 0.4361], ["Si", 0.6667, 0.1667, 0.4361], ["Si", 0.8333, 0.5, 0.4361], ["Si", 0.0, 0.8333, 0.4361], ["Si", 0.0, 0.3333, 0.4361], ["C", 1.0, 0.5, 0.4224], ["C", 0.1667, 0.8333, 0.4224], ["C", 0.0, 0.0, 0.4224], ["C", 0.1667, 0.3333, 0.4224], ["C", 0.3333, 0.6667, 0.4224], ["C", 0.3333, 0.1667, 0.4224], ["C", 0.5, 0.5, 0.4224], ["C", 0.6667, 0.8333, 0.4224], ["C", 0.5, 1.0, 0.4224], ["C", 0.6667, 0.3333, 0.4224], ["C", 0.8333, 0.6667, 0.4224], ["C", 0.8333, 0.1667, 0.4224], ["Si", 1.0, 0.5, 0.3808], ["Si", 0.1667, 0.8333, 0.3808], ["Si", 0.0, 0.0, 0.3808], ["Si", 0.1667, 0.3333, 0.3808], ["Si", 0.3333, 0.6667, 0.3808], ["Si", 0.3333, 0.1667, 0.3808], ["Si", 0.5, 0.5, 0.3808], ["Si", 0.6667, 0.8333, 0.3808], ["Si", 0.5, 1.0, 0.3808], ["Si", 0.6667, 0.3333, 0.3808], ["Si", 0.8333, 0.6667, 0.3808], ["Si", 0.8333, 0.1667, 0.3808], ["C", 0.1667, 0.6667, 0.3669], ["C", 0.3333, 0.0, 0.3669], ["C", 0.1667, 0.1667, 0.3669], ["C", 0.3333, 0.5, 0.3669], ["C", 0.5, 0.8333, 0.3669], ["C", 0.5, 0.3333, 0.3669], ["C", 0.6667, 0.6667, 0.3669], ["C", 0.8333, 0.0, 0.3669], ["C", 0.6667, 0.1667, 0.3669], ["C", 0.8333, 0.5, 0.3669], ["C", 0.0, 0.8333, 0.3669], ["C", 0.0, 0.3333, 0.3669], ["H", 0.1667, 0.6667, 0.3434], ["H", 0.3333, 0.0, 0.3434], ["H", 0.1667, 0.1667, 0.3434], ["H", 0.3333, 0.5, 0.3434], ["H", 0.5, 0.8333, 0.3434], ["H", 0.5, 0.3333, 0.3434], ["H", 0.6667, 0.6667, 0.3434], ["H", 0.8333, 0.0, 0.3434], ["H", 0.6667, 0.1667, 0.3434], ["H", 0.8333, 0.5, 0.3434], ["H", 0.0, 0.8333, 0.3434], ["H", 0.0, 0.3333, 0.3434], ["Si", 0.9964, 0.5002, 0.9991], ["Si", 0.1623, 0.8339, 0.9998], ["Si", 0.9971, 0.9982, 0.9995], ["Si", 0.1642, 0.3344, 0.9987], ["Si", 0.3369, 0.6687, 0.9987], ["Si", 0.3321, 0.1647, 0.9991], ["Si", 0.4959, 0.4984, 0.9998], ["Si", 0.6681, 0.8391, 0.0028], ["Si", 0.4985, 0.9999, 0.0021], ["Si", 0.6661, 0.3356, 0.0013], ["Si", 0.8265, 0.6661, 0.9997], ["Si", 0.8319, 0.1732, 0.9989], ["C", 0.1667, 0.6674, 0.0116], ["C", 0.3306, 0.9993, 0.0139], ["C", 0.1649, 0.1655, 0.0128], ["C", 0.3313, 0.501, 0.0135], ["C", 0.499, 0.8342, 0.0149], ["C", 0.4975, 0.3324, 0.0137], ["C", 0.6614, 0.6668, 0.0142], ["C", 0.8359, 0.0067, 0.0137], ["C", 0.6651, 0.1676, 0.0144], ["C", 0.8326, 0.5026, 0.014], ["C", 0.996, 0.8322, 0.0138], ["C", 0.9988, 0.3357, 0.0133], ["Si", 0.1666, 0.6664, 0.0545], ["Si", 0.3325, 0.0002, 0.0554], ["Si", 0.1664, 0.1664, 0.0547], ["Si", 0.3329, 0.5003, 0.0549], ["Si", 0.4994, 0.8329, 0.0559], ["Si", 0.4991, 0.333, 0.0552], ["Si", 0.6654, 0.6662, 0.0555], ["Si", 0.8347, 0.0021, 0.0553], ["Si", 0.6668, 0.1669, 0.0556], ["Si", 0.8335, 0.5007, 0.0553], ["Si", 0.9993, 0.8331, 0.0552], ["Si", 0.9999, 0.3337, 0.0548], ["C", 0.1667, 0.5, 0.069], ["C", 0.3333, 0.8333, 0.069], ["C", 0.1667, 1.0, 0.069], ["C", 0.3333, 0.3333, 0.069], ["C", 0.5, 0.6667, 0.069], ["C", 0.5, 0.1667, 0.069], ["C", 0.6667, 0.5, 0.069], ["C", 0.8333, 0.8333, 0.069], ["C", 0.6667, 1.0, 0.069], ["C", 0.8333, 0.3333, 0.069], ["C", 0.0, 0.6667, 0.069], ["C", 0.0, 0.1667, 0.069], ["Si", 0.1667, 0.5, 0.1106], ["Si", 0.3333, 0.8333, 0.1106], ["Si", 0.1667, 1.0, 0.1106], ["Si", 0.3333, 0.3333, 0.1106], ["Si", 0.5, 0.6667, 0.1106], ["Si", 0.5, 0.1667, 0.1106], ["Si", 0.6667, 0.5, 0.1106], ["Si", 0.8333, 0.8333, 0.1106], ["Si", 0.6667, 1.0, 0.1106], ["Si", 0.8333, 0.3333, 0.1106], ["Si", 0.0, 0.6667, 0.1106], ["Si", 0.0, 0.1667, 0.1106], ["C", 0.1667, 0.6667, 0.1245], ["C", 0.3333, 0.0, 0.1245], ["C", 0.1667, 0.1667, 0.1245], ["C", 0.3333, 0.5, 0.1245], ["C", 0.5, 0.8333, 0.1245], ["C", 0.5, 0.3333, 0.1245], ["C", 0.6667, 0.6667, 0.1245], ["C", 0.8333, 0.0, 0.1245], ["C", 0.6667, 0.1667, 0.1245], ["C", 0.8333, 0.5, 0.1245], ["C", 0.0, 0.8333, 0.1245], ["C", 0.0, 0.3333, 0.1245], ["Si", 0.1667, 0.6667, 0.1659], ["Si", 0.3333, 0.0, 0.1659], ["Si", 0.1667, 0.1667, 0.1659], ["Si", 0.3333, 0.5, 0.1659], ["Si", 0.5, 0.8333, 0.1659], ["Si", 0.5, 0.3333, 0.1659], ["Si", 0.6667, 0.6667, 0.1659], ["Si", 0.8333, 0.0, 0.1659], ["Si", 0.6667, 0.1667, 0.1659], ["Si", 0.8333, 0.5, 0.1659], ["Si", 0.0, 0.8333, 0.1659], ["Si", 0.0, 0.3333, 0.1659], ["C", 1.0, 0.5, 0.1796], ["C", 0.1667, 0.8333, 0.1796], ["C", 0.0, 0.0, 0.1796], ["C", 0.1667, 0.3333, 0.1796], ["C", 0.3333, 0.6667, 0.1796], ["C", 0.3333, 0.1667, 0.1796], ["C", 0.5, 0.5, 0.1796], ["C", 0.6667, 0.8333, 0.1796], ["C", 0.5, 1.0, 0.1796], ["C", 0.6667, 0.3333, 0.1796], ["C", 0.8333, 0.6667, 0.1796], ["C", 0.8333, 0.1667, 0.1796], ["Si", 1.0, 0.5, 0.2212], ["Si", 0.1667, 0.8333, 0.2212], ["Si", 0.0, 0.0, 0.2212], ["Si", 0.1667, 0.3333, 0.2212], ["Si", 0.3333, 0.6667, 0.2212], ["Si", 0.3333, 0.1667, 0.2212], ["Si", 0.5, 0.5, 0.2212], ["Si", 0.6667, 0.8333, 0.2212], ["Si", 0.5, 1.0, 0.2212], ["Si", 0.6667, 0.3333, 0.2212], ["Si", 0.8333, 0.6667, 0.2212], ["Si", 0.8333, 0.1667, 0.2212], ["C", 0.1667, 0.6667, 0.2351], ["C", 0.3333, 0.0, 0.2351], ["C", 0.1667, 0.1667, 0.2351], ["C", 0.3333, 0.5, 0.2351], ["C", 0.5, 0.8333, 0.2351], ["C", 0.5, 0.3333, 0.2351], ["C", 0.6667, 0.6667, 0.2351], ["C", 0.8333, 0.0, 0.2351], ["C", 0.6667, 0.1667, 0.2351], ["C", 0.8333, 0.5, 0.2351], ["C", 0.0, 0.8333, 0.2351], ["C", 0.0, 0.3333, 0.2351], ["H", 0.1667, 0.6667, 0.2586], ["H", 0.3333, 0.0, 0.2586], ["H", 0.1667, 0.1667, 0.2586], ["H", 0.3333, 0.5, 0.2586], ["H", 0.5, 0.8333, 0.2586], ["H", 0.5, 0.3333, 0.2586], ["H", 0.6667, 0.6667, 0.2586], ["H", 0.8333, 0.0, 0.2586], ["H", 0.6667, 0.1667, 0.2586], ["H", 0.8333, 0.5, 0.2586], ["H", 0.0, 0.8333, 0.2586], ["H", 0.0, 0.3333, 0.2586], ["O", 0.8252, 0.1976, 0.9633], ["O", 0.9735, 0.4876, 0.963], ["O", 0.6839, 0.3846, 0.6393], ["O", 0.2022, 0.6354, 0.6873], ["Ti", 0.5252, 0.8183, 0.9403], ["O", 0.3871, 0.1194, 0.7068], ["O", 0.5667, 0.641, 0.6809], ["O", 0.8441, 0.5813, 0.8439], ["Ta", 0.1323, 0.9651, 0.9343], ["Ta", 0.0716, 0.6575, 0.664], ["Ti", 0.2861, 0.543, 0.8315], ["O", 0.212, 0.0651, 0.7508], ["O", 0.6278, 0.4126, 0.6962], ["Ta", 0.7685, 0.3604, 0.7121], ["Ta", 0.2481, 0.0496, 0.6765], ["O", 0.6647, 0.5935, 0.7931], ["N", 0.4562, 0.9826, 0.7588], ["O", 0.6125, 0.7108, 0.7389], ["O", 0.3193, 0.1788, 0.8552], ["O", 0.471, 0.3723, 0.7493], ["O", 0.1125, 0.8386, 0.69], ["O", 0.611, 0.7434, 0.9207], ["O", 0.7289, 0.0036, 0.8633], ["O", 0.8455, 0.187, 0.7623], ["Ta", 0.0046, 0.1603, 0.6648], ["O", 0.7189, 0.6568, 0.8794], ["O", 0.5618, 0.4032, 0.8358], ["O", 0.6407, 0.2547, 0.7441], ["O", 0.0143, 0.5123, 0.6354], ["O", 0.8523, 0.2411, 0.9059], ["O", 0.4807, 0.4764, 0.964], ["O", 0.7081, 0.1939, 0.6883], ["Ta", 0.2045, 0.2319, 0.875], ["O", 0.5274, 0.8511, 0.6889], ["O", 0.2368, 0.6589, 0.8521], ["N", 0.8173, 0.7482, 0.6926], ["O", 0.5175, 0.0149, 0.638], ["N", 0.3331, 0.1566, 0.9599], ["O", 0.5358, 0.9583, 0.9122], ["Ta", 0.6306, 0.557, 0.7545], ["O", 0.9589, 0.4333, 0.7295], ["Ta", 0.946, 0.7248, 0.7171], ["Ta", 0.0619, 0.944, 0.7756], ["N", 0.0161, 0.0742, 0.795], ["O", 0.1545, 0.1379, 0.9147], ["O", 0.2994, 0.9866, 0.9143], ["O", 0.8711, 0.5064, 0.9082], ["N", 0.3249, 0.1426, 0.6416], ["O", 0.2689, 0.7314, 0.7997], ["O", 0.3442, 0.6585, 0.6376], ["O", 0.9865, 0.9777, 0.9628], ["O", 0.5273, 0.5074, 0.6374], ["O", 0.643, 0.2067, 0.8055], ["Ta", 0.4884, 0.206, 0.8308], ["O", 0.6158, 0.1985, 0.8611], ["O", 0.6863, 0.9652, 0.802], ["O", 0.909, 0.835, 0.7495], ["Ta", 0.6652, 0.6155, 0.8379], ["O", 0.8348, 0.1577, 0.6385], ["Ta", 0.0235, 0.2545, 0.7855], ["Ti", 0.3894, 0.6431, 0.6752], ["O", 0.3799, 0.9808, 0.8383], ["N", 0.7988, 0.6726, 0.9631], ["O", 0.9944, 0.0099, 0.6373], ["O", 0.0197, 0.3112, 0.6884], ["O", 0.1794, 0.4351, 0.7994], ["O", 0.1197, 0.7797, 0.7481], ["Ta", 0.686, 0.5451, 0.6642], ["O", 0.1557, 0.8479, 0.964], ["N", 0.1734, 0.336, 0.9617], ["O", 0.1285, 0.3109, 0.7466], ["O", 0.206, 0.3844, 0.8545], ["O", 0.1287, 0.1223, 0.6887], ["Ta", 0.2118, 0.8108, 0.8361], ["O", 0.6141, 0.227, 0.9177], ["O", 0.4012, 0.1778, 0.7923], ["O", 0.9596, 0.8285, 0.9138], ["Ta", 0.8952, 0.652, 0.8815], ["O", 0.3688, 0.6885, 0.963], ["Ti", 0.6881, 0.8046, 0.7029], ["O", 0.8046, 0.8196, 0.8291], ["Ta", 0.4235, 0.1654, 0.7501], ["O", 0.6647, 0.8702, 0.6378], ["O", 0.6725, 0.3351, 0.9654], ["O", 0.9119, 0.2191, 0.8203], ["Ta", 0.8578, 0.0182, 0.8323], ["O", 0.1704, 0.8262, 0.6373], ["Ta", 0.8212, 0.349, 0.9383], ["Ti", 0.4567, 0.0927, 0.9376], ["O", 0.1388, 0.3041, 0.6375], ["O", 0.8476, 0.6722, 0.6373], ["Ta", 0.1414, 0.4428, 0.7192], ["O", 0.7962, 0.552, 0.741], ["O", 0.4849, 0.6136, 0.8352], ["O", 0.2816, 0.6292, 0.7412], ["O", 0.8143, 0.007, 0.6868], ["Ta", 0.6555, 0.0176, 0.6648], ["Ta", 0.6561, 0.088, 0.7787], ["Ta", 0.6763, 0.1115, 0.8878], ["O", 0.4967, 0.9911, 0.9658], ["Ta", 0.3196, 0.3317, 0.9418], ["O", 0.3037, 0.4737, 0.6944], ["Ta", 0.2881, 0.7844, 0.7607], ["Ti", 0.7956, 0.801, 0.941], ["N", 0.9007, 0.5593, 0.6881], ["O", 0.0885, 0.7936, 0.8677], ["O", 0.1065, 0.8543, 0.8062], ["O", 0.017, 0.0891, 0.8596], ["O", 0.3426, 0.3885, 0.9018], ["O", 0.682, 0.8676, 0.9668]]}, "structure_after_r2scan": {"lattice_angstrom": [[9.228, 5.328, 0.0], [-9.228, 5.328, 0.0], [0.0, 0.0, 45.522]], "sites_fractional": [["Si", 0.0026, 0.5008, 0.5998], ["Si", 0.1714, 0.8362, 0.6019], ["Si", 0.0013, 1.0, 0.6013], ["Si", 0.1647, 0.3274, 0.6021], ["Si", 0.3366, 0.6652, 0.6015], ["Si", 0.3351, 0.1661, 0.6037], ["Si", 0.504, 0.4989, 0.6018], ["Si", 0.6682, 0.8388, 0.6021], ["Si", 0.502, 0.0024, 0.6017], ["Si", 0.6706, 0.3421, 0.6035], ["Si", 0.8377, 0.6692, 0.6014], ["Si", 0.8352, 0.1661, 0.6016], ["C", 0.171, 0.6689, 0.5881], ["C", 0.3361, 0.001, 0.5885], ["C", 0.1691, 0.1655, 0.5879], ["C", 0.334, 0.4968, 0.5892], ["C", 0.5003, 0.8344, 0.5881], ["C", 0.5013, 0.3324, 0.5884], ["C", 0.6694, 0.6703, 0.5888], ["C", 0.8352, 0.0011, 0.5875], ["C", 0.6697, 0.1713, 0.5896], ["C", 0.8365, 0.5024, 0.5875], ["C", 0.0039, 0.8346, 0.5883], ["C", 0.0008, 0.3327, 0.5881], ["Si", 0.1678, 0.6677, 0.5466], ["Si", 0.3337, 0.0001, 0.5469], ["Si", 0.1675, 0.1666, 0.5468], ["Si", 0.3332, 0.4988, 0.5471], ["Si", 0.4998, 0.8335, 0.5467], ["Si", 0.4999, 0.3326, 0.5471], ["Si", 0.6672, 0.6676, 0.547], ["Si", 0.8335, 0.0001, 0.5465], ["Si", 0.6672, 0.168, 0.5473], ["Si", 0.8332, 0.5001, 0.5465], ["Si", 0.0007, 0.8335, 0.5467], ["Si", 0.9997, 0.3325, 0.5466], ["C", 0.1667, 0.5, 0.533], ["C", 0.3333, 0.8333, 0.533], ["C", 0.1667, 1.0, 0.533], ["C", 0.3333, 0.3333, 0.533], ["C", 0.5, 0.6667, 0.533], ["C", 0.5, 0.1667, 0.533], ["C", 0.6667, 0.5, 0.533], ["C", 0.8333, 0.8333, 0.533], ["C", 0.6667, 1.0, 0.533], ["C", 0.8333, 0.3333, 0.533], ["C", 0.0, 0.6667, 0.533], ["C", 0.0, 0.1667, 0.533], ["Si", 0.1667, 0.5, 0.4914], ["Si", 0.3333, 0.8333, 0.4914], ["Si", 0.1667, 1.0, 0.4914], ["Si", 0.3333, 0.3333, 0.4914], ["Si", 0.5, 0.6667, 0.4914], ["Si", 0.5, 0.1667, 0.4914], ["Si", 0.6667, 0.5, 0.4914], ["Si", 0.8333, 0.8333, 0.4914], ["Si", 0.6667, 1.0, 0.4914], ["Si", 0.8333, 0.3333, 0.4914], ["Si", 0.0, 0.6667, 0.4914], ["Si", 0.0, 0.1667, 0.4914], ["C", 0.1667, 0.6667, 0.4775], ["C", 0.3333, 0.0, 0.4775], ["C", 0.1667, 0.1667, 0.4775], ["C", 0.3333, 0.5, 0.4775], ["C", 0.5, 0.8333, 0.4775], ["C", 0.5, 0.3333, 0.4775], ["C", 0.6667, 0.6667, 0.4775], ["C", 0.8333, 0.0, 0.4775], ["C", 0.6667, 0.1667, 0.4775], ["C", 0.8333, 0.5, 0.4775], ["C", 0.0, 0.8333, 0.4775], ["C", 0.0, 0.3333, 0.4775], ["Si", 0.1667, 0.6667, 0.4361], ["Si", 0.3333, 0.0, 0.4361], ["Si", 0.1667, 0.1667, 0.4361], ["Si", 0.3333, 0.5, 0.4361], ["Si", 0.5, 0.8333, 0.4361], ["Si", 0.5, 0.3333, 0.4361], ["Si", 0.6667, 0.6667, 0.4361], ["Si", 0.8333, 0.0, 0.4361], ["Si", 0.6667, 0.1667, 0.4361], ["Si", 0.8333, 0.5, 0.4361], ["Si", 0.0, 0.8333, 0.4361], ["Si", 0.0, 0.3333, 0.4361], ["C", 1.0, 0.5, 0.4224], ["C", 0.1667, 0.8333, 0.4224], ["C", 0.0, 0.0, 0.4224], ["C", 0.1667, 0.3333, 0.4224], ["C", 0.3333, 0.6667, 0.4224], ["C", 0.3333, 0.1667, 0.4224], ["C", 0.5, 0.5, 0.4224], ["C", 0.6667, 0.8333, 0.4224], ["C", 0.5, 1.0, 0.4224], ["C", 0.6667, 0.3333, 0.4224], ["C", 0.8333, 0.6667, 0.4224], ["C", 0.8333, 0.1667, 0.4224], ["Si", 1.0, 0.5, 0.3808], ["Si", 0.1667, 0.8333, 0.3808], ["Si", 0.0, 0.0, 0.3808], ["Si", 0.1667, 0.3333, 0.3808], ["Si", 0.3333, 0.6667, 0.3808], ["Si", 0.3333, 0.1667, 0.3808], ["Si", 0.5, 0.5, 0.3808], ["Si", 0.6667, 0.8333, 0.3808], ["Si", 0.5, 1.0, 0.3808], ["Si", 0.6667, 0.3333, 0.3808], ["Si", 0.8333, 0.6667, 0.3808], ["Si", 0.8333, 0.1667, 0.3808], ["C", 0.1667, 0.6667, 0.3669], ["C", 0.3333, 0.0, 0.3669], ["C", 0.1667, 0.1667, 0.3669], ["C", 0.3333, 0.5, 0.3669], ["C", 0.5, 0.8333, 0.3669], ["C", 0.5, 0.3333, 0.3669], ["C", 0.6667, 0.6667, 0.3669], ["C", 0.8333, 0.0, 0.3669], ["C", 0.6667, 0.1667, 0.3669], ["C", 0.8333, 0.5, 0.3669], ["C", 0.0, 0.8333, 0.3669], ["C", 0.0, 0.3333, 0.3669], ["H", 0.1667, 0.6667, 0.3434], ["H", 0.3333, 0.0, 0.3434], ["H", 0.1667, 0.1667, 0.3434], ["H", 0.3333, 0.5, 0.3434], ["H", 0.5, 0.8333, 0.3434], ["H", 0.5, 0.3333, 0.3434], ["H", 0.6667, 0.6667, 0.3434], ["H", 0.8333, 0.0, 0.3434], ["H", 0.6667, 0.1667, 0.3434], ["H", 0.8333, 0.5, 0.3434], ["H", 0.0, 0.8333, 0.3434], ["H", 0.0, 0.3333, 0.3434], ["Si", 0.9952, 0.4974, 0.9991], ["Si", 0.1613, 0.8313, 0.0001], ["Si", 0.996, 0.9955, 0.9996], ["Si", 0.1633, 0.332, 0.9987], ["Si", 0.3358, 0.6666, 0.9989], ["Si", 0.3311, 0.1627, 0.9993], ["Si", 0.4944, 0.4956, 0.9998], ["Si", 0.6667, 0.8369, 0.0026], ["Si", 0.4974, 0.9975, 0.0022], ["Si", 0.6652, 0.3332, 0.0013], ["Si", 0.8254, 0.6636, 0.9999], ["Si", 0.8308, 0.1703, 0.9993], ["C", 0.1655, 0.665, 0.0116], ["C", 0.3297, 0.9971, 0.0139], ["C", 0.1638, 0.1634, 0.0128], ["C", 0.3303, 0.4989, 0.0134], ["C", 0.4983, 0.8324, 0.0148], ["C", 0.4972, 0.3308, 0.0137], ["C", 0.6601, 0.6649, 0.014], ["C", 0.8348, 0.0041, 0.0136], ["C", 0.6639, 0.1654, 0.0144], ["C", 0.8316, 0.5002, 0.014], ["C", 0.9952, 0.8301, 0.014], ["C", 0.9982, 0.3335, 0.0134], ["Si", 0.1663, 0.6658, 0.0545], ["Si", 0.3324, 0.9998, 0.0554], ["Si", 0.1661, 0.1658, 0.0547], ["Si", 0.3327, 0.4999, 0.0549], ["Si", 0.4994, 0.8326, 0.0559], ["Si", 0.4991, 0.3326, 0.0552], ["Si", 0.665, 0.6658, 0.0554], ["Si", 0.8344, 0.0016, 0.0553], ["Si", 0.6665, 0.1665, 0.0556], ["Si", 0.8333, 0.5003, 0.0553], ["Si", 0.999, 0.8326, 0.0552], ["Si", 0.9998, 0.3333, 0.0549], ["C", 0.1667, 0.5, 0.069], ["C", 0.3333, 0.8333, 0.069], ["C", 0.1667, 1.0, 0.069], ["C", 0.3333, 0.3333, 0.069], ["C", 0.5, 0.6667, 0.069], ["C", 0.5, 0.1667, 0.069], ["C", 0.6667, 0.5, 0.069], ["C", 0.8333, 0.8333, 0.069], ["C", 0.6667, 1.0, 0.069], ["C", 0.8333, 0.3333, 0.069], ["C", 0.0, 0.6667, 0.069], ["C", 0.0, 0.1667, 0.069], ["Si", 0.1667, 0.5, 0.1106], ["Si", 0.3333, 0.8333, 0.1106], ["Si", 0.1667, 1.0, 0.1106], ["Si", 0.3333, 0.3333, 0.1106], ["Si", 0.5, 0.6667, 0.1106], ["Si", 0.5, 0.1667, 0.1106], ["Si", 0.6667, 0.5, 0.1106], ["Si", 0.8333, 0.8333, 0.1106], ["Si", 0.6667, 1.0, 0.1106], ["Si", 0.8333, 0.3333, 0.1106], ["Si", 0.0, 0.6667, 0.1106], ["Si", 0.0, 0.1667, 0.1106], ["C", 0.1667, 0.6667, 0.1245], ["C", 0.3333, 0.0, 0.1245], ["C", 0.1667, 0.1667, 0.1245], ["C", 0.3333, 0.5, 0.1245], ["C", 0.5, 0.8333, 0.1245], ["C", 0.5, 0.3333, 0.1245], ["C", 0.6667, 0.6667, 0.1245], ["C", 0.8333, 0.0, 0.1245], ["C", 0.6667, 0.1667, 0.1245], ["C", 0.8333, 0.5, 0.1245], ["C", 0.0, 0.8333, 0.1245], ["C", 0.0, 0.3333, 0.1245], ["Si", 0.1667, 0.6667, 0.1659], ["Si", 0.3333, 0.0, 0.1659], ["Si", 0.1667, 0.1667, 0.1659], ["Si", 0.3333, 0.5, 0.1659], ["Si", 0.5, 0.8333, 0.1659], ["Si", 0.5, 0.3333, 0.1659], ["Si", 0.6667, 0.6667, 0.1659], ["Si", 0.8333, 0.0, 0.1659], ["Si", 0.6667, 0.1667, 0.1659], ["Si", 0.8333, 0.5, 0.1659], ["Si", 0.0, 0.8333, 0.1659], ["Si", 0.0, 0.3333, 0.1659], ["C", 1.0, 0.5, 0.1796], ["C", 0.1667, 0.8333, 0.1796], ["C", 0.0, 0.0, 0.1796], ["C", 0.1667, 0.3333, 0.1796], ["C", 0.3333, 0.6667, 0.1796], ["C", 0.3333, 0.1667, 0.1796], ["C", 0.5, 0.5, 0.1796], ["C", 0.6667, 0.8333, 0.1796], ["C", 0.5, 1.0, 0.1796], ["C", 0.6667, 0.3333, 0.1796], ["C", 0.8333, 0.6667, 0.1796], ["C", 0.8333, 0.1667, 0.1796], ["Si", 1.0, 0.5, 0.2212], ["Si", 0.1667, 0.8333, 0.2212], ["Si", 0.0, 0.0, 0.2212], ["Si", 0.1667, 0.3333, 0.2212], ["Si", 0.3333, 0.6667, 0.2212], ["Si", 0.3333, 0.1667, 0.2212], ["Si", 0.5, 0.5, 0.2212], ["Si", 0.6667, 0.8333, 0.2212], ["Si", 0.5, 1.0, 0.2212], ["Si", 0.6667, 0.3333, 0.2212], ["Si", 0.8333, 0.6667, 0.2212], ["Si", 0.8333, 0.1667, 0.2212], ["C", 0.1667, 0.6667, 0.2351], ["C", 0.3333, 0.0, 0.2351], ["C", 0.1667, 0.1667, 0.2351], ["C", 0.3333, 0.5, 0.2351], ["C", 0.5, 0.8333, 0.2351], ["C", 0.5, 0.3333, 0.2351], ["C", 0.6667, 0.6667, 0.2351], ["C", 0.8333, 0.0, 0.2351], ["C", 0.6667, 0.1667, 0.2351], ["C", 0.8333, 0.5, 0.2351], ["C", 0.0, 0.8333, 0.2351], ["C", 0.0, 0.3333, 0.2351], ["H", 0.1667, 0.6667, 0.2586], ["H", 0.3333, 0.0, 0.2586], ["H", 0.1667, 0.1667, 0.2586], ["H", 0.3333, 0.5, 0.2586], ["H", 0.5, 0.8333, 0.2586], ["H", 0.5, 0.3333, 0.2586], ["H", 0.6667, 0.6667, 0.2586], ["H", 0.8333, 0.0, 0.2586], ["H", 0.6667, 0.1667, 0.2586], ["H", 0.8333, 0.5, 0.2586], ["H", 0.0, 0.8333, 0.2586], ["H", 0.0, 0.3333, 0.2586], ["O", 0.8233, 0.1912, 0.9635], ["O", 0.9719, 0.482, 0.963], ["O", 0.682, 0.3784, 0.6388], ["O", 0.2055, 0.6289, 0.6878], ["Ti", 0.5216, 0.8093, 0.9399], ["O", 0.3802, 0.1031, 0.7054], ["O", 0.57, 0.6364, 0.6803], ["O", 0.839, 0.5694, 0.8438], ["Ta", 0.1277, 0.9561, 0.9345], ["Ta", 0.0763, 0.6533, 0.6649], ["Ti", 0.2795, 0.528, 0.8317], ["O", 0.2086, 0.0516, 0.751], ["O", 0.6333, 0.4059, 0.6958], ["Ta", 0.7713, 0.3504, 0.7124], ["Ta", 0.2459, 0.0353, 0.6731], ["O", 0.6614, 0.5806, 0.7924], ["N", 0.4532, 0.973, 0.7583], ["O", 0.6083, 0.7007, 0.7386], ["O", 0.3136, 0.1705, 0.8545], ["O", 0.4744, 0.3615, 0.7478], ["O", 0.1092, 0.8265, 0.6914], ["O", 0.6066, 0.7302, 0.9213], ["O", 0.7257, 0.9969, 0.8626], ["O", 0.8458, 0.1758, 0.7615], ["Ta", 0.0056, 0.1516, 0.6644], ["O", 0.7147, 0.6488, 0.8787], ["O", 0.5585, 0.3908, 0.8355], ["O", 0.6394, 0.2397, 0.7439], ["O", 0.0158, 0.5121, 0.6356], ["O", 0.8485, 0.2325, 0.906], ["O", 0.4763, 0.4695, 0.9638], ["O", 0.7104, 0.1848, 0.6885], ["Ta", 0.1977, 0.2197, 0.875], ["O", 0.5265, 0.8435, 0.6887], ["O", 0.233, 0.6461, 0.8522], ["N", 0.8158, 0.7346, 0.6938], ["O", 0.5164, 0.0103, 0.6382], ["N", 0.3299, 0.153, 0.9601], ["O", 0.536, 0.9488, 0.9118], ["Ta", 0.6323, 0.5487, 0.7536], ["O", 0.9624, 0.4237, 0.7298], ["Ta", 0.9458, 0.7112, 0.718], ["Ta", 0.0586, 0.9299, 0.7758], ["N", 0.0123, 0.0617, 0.7947], ["O", 0.1497, 0.1287, 0.9148], ["O", 0.2978, 0.9816, 0.915], ["O", 0.8664, 0.4979, 0.9082], ["N", 0.3288, 0.1486, 0.641], ["O", 0.2674, 0.7228, 0.7999], ["O", 0.3414, 0.6578, 0.6377], ["O", 0.9848, 0.9728, 0.9628], ["O", 0.5224, 0.5007, 0.6374], ["O", 0.6391, 0.1932, 0.8055], ["Ta", 0.4809, 0.1931, 0.8297], ["O", 0.6064, 0.1867, 0.861], ["O", 0.6828, 0.9543, 0.8007], ["O", 0.902, 0.8158, 0.7507], ["Ta", 0.6606, 0.6026, 0.8373], ["O", 0.8353, 0.1522, 0.6385], ["Ta", 0.0209, 0.2424, 0.7851], ["Ti", 0.3921, 0.6365, 0.6747], ["O", 0.3732, 0.9699, 0.8384], ["N", 0.7978, 0.6667, 0.9631], ["O", 0.9966, 0.002, 0.637], ["O", 0.0236, 0.3004, 0.6892], ["O", 0.1769, 0.4255, 0.799], ["O", 0.1166, 0.7675, 0.7493], ["Ta", 0.6824, 0.5348, 0.6633], ["O", 0.1532, 0.8424, 0.9642], ["N", 0.1701, 0.3296, 0.9615], ["O", 0.1323, 0.3004, 0.7468], ["O", 0.1928, 0.3695, 0.8546], ["O", 0.13, 0.1092, 0.6873], ["Ta", 0.2073, 0.7981, 0.8363], ["O", 0.6125, 0.2191, 0.9177], ["O", 0.3988, 0.1676, 0.7912], ["O", 0.9561, 0.8191, 0.914], ["Ta", 0.8898, 0.6419, 0.8815], ["O", 0.3663, 0.6841, 0.9631], ["Ti", 0.6911, 0.7959, 0.7031], ["O", 0.7965, 0.8075, 0.8284], ["Ta", 0.4201, 0.1543, 0.7478], ["O", 0.6631, 0.864, 0.6375], ["O", 0.6704, 0.3298, 0.9652], ["O", 0.908, 0.208, 0.8196], ["Ta", 0.853, 0.0072, 0.8317], ["O", 0.1746, 0.8364, 0.6391], ["Ta", 0.8197, 0.3407, 0.9387], ["Ti", 0.4546, 0.0899, 0.9382], ["O", 0.1383, 0.2993, 0.6376], ["O", 0.8434, 0.6671, 0.6376], ["Ta", 0.1452, 0.4326, 0.7195], ["O", 0.796, 0.5354, 0.7415], ["O", 0.4777, 0.5956, 0.835], ["O", 0.2813, 0.6172, 0.7419], ["O", 0.8158, 0.9978, 0.686], ["Ta", 0.6549, 0.0083, 0.6644], ["Ta", 0.6548, 0.0798, 0.7779], ["Ta", 0.6724, 0.1039, 0.8875], ["O", 0.4942, 0.987, 0.9658], ["Ta", 0.3155, 0.3254, 0.9416], ["O", 0.3079, 0.4677, 0.6944], ["Ta", 0.2869, 0.7732, 0.7608], ["Ti", 0.7925, 0.7926, 0.9412], ["N", 0.9062, 0.5498, 0.6887], ["O", 0.0843, 0.7806, 0.8682], ["O", 0.0994, 0.8404, 0.807], ["O", 0.0103, 0.0746, 0.8593], ["O", 0.336, 0.3777, 0.9013], ["O", 0.68, 0.8625, 0.9664]]}, "definitions": "The barrier for holes is the channel's valence edge less the insulator's, and that for electrons is the insulator's conduction edge less the channel's. By our own rule, the glass's valence edge passes over one filled level for every 20 anions, which in oxides usually puts it 0.2 to 0.7 eV under the highest, and with nitrogen can put it further. Its conduction edge passes over up to as many empty levels that are spread over fewer than ten atoms.", "run_times": ["r²SCAN and HSE06 on the channel's crystal (8 atoms): 8 s on 16 vCPUs (Intel Xeon).", "melt, quench and vibrations of the glass with PET-MAD, 6 runs (99 atoms): 1,449 to 2,530 s each on 4 vCPUs (AMD EPYC, Intel Xeon).", "r²SCAN relaxation of the glass in the DFT code, 6 runs (99 atoms): 272 to 1,160 s each on 16 vCPUs (AMD EPYC, Intel Xeon).", "levels of the glass in the DFT code, once with HSE06 and twice with dielectric-dependent PBE0, 6 runs (99 atoms): 320 to 517 s each on 16 vCPUs (AMD EPYC, Intel Xeon).", "melt and quench of the insulator on the channel with PET-MAD, 10 runs (278 atoms): 776 to 1,939 s each on 16 vCPUs (AMD EPYC, Intel Xeon).", "r²SCAN relaxation of the stack in the DFT code, 10 runs (374 atoms): 213 to 686 s each on 16 vCPUs (AMD EPYC, Intel Xeon)."]}